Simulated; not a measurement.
{"formula": "SmAlO3", "space_group": "Pnma", "property": "relaxed structure and ground state", "method": {"name": "optB88-vdW", "program": "VASP 6.6.1", "in_general": "The crystal is relaxed with density functional theory in VASP, a plane-wave PAW code, using optB88-vdW, a nonlocal van der Waals functional, with spin. DFT starts from a learned potential's guess (PET-MAD or PET-OMat) where that lies near the starting structure, and from the starting structure too where the guess goes far. A few collinear magnetic orders are tried wherever a moment survives, and the relaxation keeps the starting symmetry unless such an order lowers it. All this is at 0 K, for perfectly ordered crystals, without zero-point energy, spin–orbit coupling or a Hubbard U. VASP gives the energies, forces and stresses, and our own optimiser moves the atoms and the cell, with the stress corrected for the finite cutoff.", "caveats": ["Holding 4f in the core can leave false steps in formation energy against La and Lu, which keep it in the valence. We haven't measured them in optB88-vdW. A frozen 4f shell overstates the lanthanides' contraction. In our r²SCAN tests against measured cells, insulators' volumes were typically 2% too large with Pr or Nd and 1 to 2% too small with Dy to Tm, against 0.5% too large with Y, La or Lu.", "Our PAW files hold the 4f electrons of Sm in the core, as those of a trivalent ion, so its 4f moments and levels are left out unless a method treats that shell by name."]}, "notes": ["Sm is calculated as trivalent, with its 4f electrons held in the core, so their moment and levels are left out.", "Holding 4f in the core can leave false steps in formation energy against La and Lu, which keep it in the valence. We haven't measured them in optB88-vdW. A frozen 4f shell overstates the lanthanides' contraction. In our r²SCAN tests against measured cells, insulators' volumes were typically 2% too large with Pr or Nd and 1 to 2% too small with Dy to Tm, against 0.5% too large with Y, La or Lu."], "structure": {"cell": {"a": 5.327, "b": 7.514, "c": 5.311}, "sites": [["Sm", "4c", 0.0317, 0.25, 0.4925], ["Al", "4a", 0, 0, 0], ["O", "4c", 0.4888, 0.25, 0.5692], ["O", "8d", 0.2206, 0.537, 0.7213]], "relaxed_in": "optB88-vdW", "starting_structure": "a measured one from the Crystallography Open Database", "before_relaxation": {"space_group": "Pnma", "cell": {"a": 5.29, "b": 7.474, "c": 5.291}, "sites": [["Sm", "4c", 0.024, 0.25, 0.495], ["Al", "4a", 0, 0, 0], ["O", "4c", 0.4903, 0.25, 0.5644], ["O", "8d", 0.223, 0.5335, 0.7234]]}}, "values": {"volume_Å3_per_atom": 10.63, "density_g_per_cm3": 7.04, "formation_energy_eV_per_atom": -3.61, "band_gap_eV": 4.77, "least_direct_gap_eV": 4.77, "magnetic_order_without_4f_moments": "none"}, "measured": ["Measured at an unlisted temperature: a = 5.290 Å, b = 7.474 Å and c = 5.291 Å (Marezio et al., Journal of Solid State Chemistry 4, 11, 1972; COD 1524853). The relaxed volume is 1.6% larger. In the measured cell, the relaxed fractional coordinates put every atom within 0.05 Å of its measured place."], "notes_on_the_results": {"notes": ["Relaxed SmAlO₃: space group Pnma, 20 atoms in the primitive cell, 10.63 Å³ per atom, 7.04 g/cm³", "Neighbours: Sm has 10 O at 2.34 to 2.99 Å [2 more O at 3.12 Å]. Al has 6 O (2 at 1.91 and 4 at 1.92 Å) [AlO₆ octahedron]. O1 has 2 Al at 1.92 Å (158° apart) and 4 Sm (2 at 2.34 to 2.47 and 2 at 2.92 to 2.99 Å). O2 has 2 Al at 1.91 and 1.92 Å (159° apart) and 3 Sm (1 at 2.38, 1 at 2.53 and 1 at 2.67 Å). The shortest Sm–Al distance is 3.12 Å, Sm–Sm 3.71 Å and Al–Al 3.76 Å.", "Formation energy: −3.610 eV per atom, from rhombohedral Sm (space group R-3m), fcc Al (space group Fm-3m) and O₂ molecules.", "Magnetism: no moments survive from a start with parallel spins. Sm's 4f moment is left out, since its 4f electrons are held in the core.", "Band gap (optB88-vdW): 4.77 eV, direct, at Γ. The valence bands are as high at the zone-boundary point k = (0.5, 0, 0.5), to within 0.01 eV. Here k is in the reciprocal axes of the conventional cell."]}, "run_times": {"this_calculation": ["The learned potential PET-OMat, first guess at the structure, which DFT may not use (20 atoms): 14 s on 4 vCPUs (AMD EPYC).", "VASP, optB88-vdW single point, 2 runs (20 atoms): 29 s (24 k-points, spin-polarised, light settings) and 61 s (96 k-points) on 32 vCPUs (AMD EPYC).", "The learned potential PET-OMat, finite-difference Hessian to precondition DFT's relaxation (20 atoms): 12 s on 4 vCPUs (Intel Xeon).", "VASP, optB88-vdW relaxation (20 atoms, 24 k-points, 3 steps): 64 s on 32 vCPUs (AMD EPYC).", "VASP, optB88-vdW single point with band energies (20 atoms, 54 k-points, bands at 87 k-points): 2.2 min on 32 vCPUs (AMD EPYC).", "Together these used 2.6 vCPU-hours."]}}